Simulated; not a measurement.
{"formula": "AgNi2S3", "space_group": "P-3m1", "property": "electric field gradients and quadrupole couplings", "method": {"name": "r²SCAN", "program": "our DFT code", "known_error": "In our tests on 74 crystals, 83 quadrupole couplings of various elements lay typically 10% from the measured ones, and within 25% four times in five, though small ones can be far off."}, "notes": ["The gradients are for atoms at rest. Vzz is the tensor's principal value of largest size. A coupling is the size of eQVzz/h, for the isotope's tabulated quadrupole moment Q (Stone, IAEA, INDC(NDS)-0833, 2021). A site's number counts its element's sites in the structure's order.", "The remaining notes are on the crystal's structure and ground state.", "r²SCAN puts Cu's and Ag's filled d levels too high, so such a compound's gap is typically 0.6 to 1.1 eV too narrow, and can close."], "caution": "Some of these results are doubtful; see the notes after them.", "structure": {"cell": {"a": 6.632, "c": 5.128}, "sites": [["Ag", "2d", "1/3", "2/3", 0.3742], ["Ni", "1a", 0, 0, 0], ["Ni", "3e", 0.5, 0, 0], ["S", "6i", 0.1735, 0.8265, 0.7827]], "relaxed_in": "r²SCAN", "starting_structure": "a calculated one from the Alexandria database"}, "values": {"sites": {"Ag": {"Vzz_1e21_V_per_m2": -2.99, "asymmetry": 0.0}, "Ni1": {"Vzz_1e21_V_per_m2": 0.8, "asymmetry": 0.0, "isotope": "61Ni", "quadrupole_coupling_size_MHz": 3.15, "highest_NQR_line_MHz": 1.58}, "Ni2": {"Vzz_1e21_V_per_m2": -4.33, "asymmetry": 0.23, "isotope": "61Ni", "quadrupole_coupling_size_MHz": 16.9, "highest_NQR_line_MHz": 8.55}, "S": {"Vzz_1e21_V_per_m2": -4.44, "asymmetry": 0.83, "Vzz_axis": "at 49° to its shortest bond (to Ni)", "isotope": "33S", "quadrupole_coupling_size_MHz": 7.45, "highest_NQR_line_MHz": 4.13}}}, "ground_state": {"method": "r²SCAN", "program": "our DFT code", "energy_above_hull_meV_per_atom": 31, "magnetic_order": "none"}, "notes_on_the_results": {"notes": ["By Löwdin's projections, S's p orbital along the axis of Vzz holds 1.59 electrons, and the two across it 1.50 each on average. These counts move charge from anions to cations, so they compare only between sites with like neighbours, and to about 0.03 electron. In our tests an imbalance of under 0.2 electron followed the gradient poorly.", "The gradient at Ni1 and Ni2 is less sure than the known error says. In our repeats of gradients over 0.3 × 10²¹ V/m² that passed our other checks, our DFT code's and VASP's sizes differed by over a quarter at 17 of 48 sites of Ni and 12 of 44 of Ir, against 4% of all others.", "At Ag, Ni1 and Ni2, a coarser mesh of k-points may change the gradient by up to a quarter, or by 0.04 × 10²¹ V/m² where it is small.", "Where the asymmetry is near 1, Vzz's sign and axis say little."]}, "run_times": {"this_property": ["Our DFT code, r²SCAN single point with electric field gradients (12 atoms, 1,125 k-points): 15 s on 16 vCPUs (AMD EPYC).", "Our DFT code, r²SCAN single point with electric field gradients (12 atoms, 576 k-points): 27 s on 4 vCPUs (AMD EPYC).", "Our DFT code, r²SCAN single point (12 atoms, 576 k-points): 41 s on 4 vCPUs (AMD EPYC).", "Together these used 8.5 vCPU-minutes."]}}